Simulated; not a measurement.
{"formula": "LiAgPb2Br6", "space_group": "R3", "property": "relaxed structure and formation energy", "method": {"name": "r²SCAN+rVV10", "program": "dft"}, "notes": ["A learned potential took the relaxation's first steps, and DFT finished it. No distortion of lower symmetry was looked for, except any that an order of spins or orbitals brings, so the crystal may be unstable against one.", "The values with spin–orbit coupling rest on a further run, with no atom moved. All the others leave it out. In our tests on four compounds of Pb, formation energies lay 0.12 eV per atom below measured enthalpies on average without the coupling, and 0.03 below with it.", "The hull is built from a list of measured and predicted phases of these elements, in the same method. Most of those were relaxed by a learned potential and then loosely by DFT, which in a few left the potential's cell as it was.", "In our tests the cohesive energies of 22 transition metals missed by 0.4 eV per atom on average, and a compound carries its elements' errors in proportion.", "Without spin–orbit coupling, which lowers free atoms of Tl, Pb, Bi and Po, the cohesive energy is too high.", "A label such as Pb1 counts that element's sites, in the structure's order.", "The formation energy is relative to bcc Li, fcc Ag, fcc Pb and solid Br₂.", "Our list of phases has no other structure of this formula, so none was compared.", "r²SCAN+rVV10 puts Cu's and Ag's filled d levels too high, so such a compound's gap is typically 1 to 2 eV too narrow, and can close.", "With spin–orbit coupling a gap in r²SCAN+rVV10 is usually too narrow, so it needn't be nearer the real one than the gap without."], "structure": {"cell": {"a": 7.341, "c": 19.307}, "sites": [["Li", "3a", 0, 0, 0], ["Ag", "3a", 0, 0, 0.4992], ["Pb", "3a", 0, 0, 0.1979], ["Pb", "3a", 0, 0, 0.6947], ["Br", "9b", -0.0015, 0.616, 0.2602], ["Br", "9b", 0.0176, 0.3892, 0.7578]], "relaxed_in": "r²SCAN+rVV10", "before_relaxation": {"source": "a calculated one from the Alexandria database", "space_group": "R3", "cell": {"a": 7.448, "c": 19.843}, "sites": [["Li", "3a", 0, 0, 0], ["Ag", "3a", 0, 0, 0.4983], ["Pb", "3a", 0, 0, 0.1967], ["Pb", "3a", 0, 0, 0.6938], ["Br", "9b", 0.0018, 0.6222, 0.2625], ["Br", "9b", 0.0197, 0.3859, 0.76]]}}, "values": {"formation_energy_eV_per_atom": -1.033, "energy_above_hull_meV_per_atom": 35, "cohesive_energy_eV_per_atom": 3.02, "band_gap_eV": 3.35, "gap_is_direct": false, "least_direct_gap_eV": 3.36, "density_g_per_cm3": 5.58, "volume_Å3_per_atom": 30.04, "magnetic_order": "none", "formation_energy_with_spin_orbit_eV_per_atom": -0.974, "band_gap_with_spin_orbit_eV": 2.46, "least_direct_gap_with_spin_orbit_eV": 2.46, "dimensions_of_bonding": 3, "is_polar": true, "nearest_neighbours_Å": {"Li–Br": 2.68, "Ag–Br": 2.8, "Pb–Br": 3.01}, "neighbours": {"Li": "6 Br (3 at 2.68 and 3 at 2.81 Å) [LiBr₆ octahedron, angles 85 to 95°]", "Ag": "6 Br (3 at 2.80 and 3 at 2.93 Å) [AgBr₆ octahedron, angles 85 to 96°]", "Pb1": "6 Br (3 at 3.01 and 3 at 3.06 Å) [PbBr₆ octahedron, angles 78 to 106°]", "Pb2": "6 Br (3 at 3.01 and 3 at 3.05 Å) [PbBr₆ octahedron, angles 79 to 105°]", "Br1": "1 Li at 2.68 Å, 1 Ag at 2.93 Å and 2 Pb at 3.01 and 3.06 Å", "Br2": "1 Ag at 2.80 Å, 1 Li at 2.81 Å and 2 Pb at 3.01 and 3.05 Å"}, "shortest_distances_of_other_pairs_Å": {"Ag–Pb": 3.77, "Li–Pb": 3.82}, "lowest_mixture_of_other_formulas": [{"formula": "PbBr2", "space_group": "Pnma", "share_of_atoms": 0.6, "formation_energy_eV_per_atom": -1.055, "structure_is_from": "the Materials Project"}, {"formula": "AgBr", "space_group": "Fm-3m", "share_of_atoms": 0.2, "formation_energy_eV_per_atom": -0.436, "structure_is_from": "the Materials Project"}, {"formula": "LiBr", "space_group": "Fm-3m", "share_of_atoms": 0.2, "formation_energy_eV_per_atom": -1.736, "structure_is_from": "the Materials Project"}], "energy_above_that_mixture_meV_per_atom": 35}, "notes_on_the_results": {"notes": ["Through its 6 Br, Li shares a face with 1 Pb, edges with 3 Pb, and corners with 6 Ag and 3 Pb. Through its 6 Br, Ag shares a face with 1 Pb, edges with 3 Pb, and corners with 6 Li and 3 Pb. Through its 6 Br, Pb1 shares a face with 1 Li, edges with 3 Ag, and corners with 3 Li and 6 Pb (Pb–Br–Pb 121 to 124°). Through its 6 Br, Pb2 shares a face with 1 Ag, edges with 3 Li, and corners with 3 Ag and 6 Pb (Pb–Br–Pb 121 to 124°).", "No moments survive from a start with parallel spins.", "The band gap is indirect, from a point near k = (0, 0.33, 0.67) to a point near k = (0.37, −0.28, 0.36). At their nearest, the two edges' k-points lie 0.13 Å⁻¹ apart. The least direct gap lies at a point near k = (0.36, −0.31, 0.46). Here k is in the reciprocal axes of the conventional cell."], "on_the_method": {"known_error": "On compounds with a large volume per atom in our tests, it missed measured formation enthalpies by 0.06 eV per atom and volumes by 1.7% on average. Its competing phases and elements may have used any of our builds. Put on one zero, their energies agreed within 0.13 meV per atom in nine of ten, but about one magnetic run in fifty ended in another state."}}, "run_times": {"relaxation_and_ground_state": ["The learned potential PET-MAD, first guess at the structure, which DFT may not use (10 atoms): 11 s on 4 vCPUs (Intel Xeon).", "r²SCAN+rVV10 single point, 3 runs (10 atoms): from 8 s (25 k-points) to 17 s (5×5×5 k-mesh) on 4 vCPUs (Intel Xeon), summing to 36 s.", "r²SCAN+rVV10 relaxation (10 atoms, 3×3×3 k-mesh, 6 steps): 19 s on 4 vCPUs (Intel Xeon).", "r²SCAN+rVV10 single point with band energies, 4 runs (10 atoms, 3×3×3 k-mesh): from 12 s (bands at 15 k-points) to 21 s (bands at 40 k-points) on 4 vCPUs (Intel Xeon), summing to 73 s.", "r²SCAN+rVV10+SOC single point with band energies, 2 runs (10 atoms, 25 k-points): 6 s (bands at 13 k-points) and 8 s (with a search for the band edges over many further k-points) on 16 vCPUs.", "Together these used 13 vCPU-minutes."]}}